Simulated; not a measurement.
{"formula": "FeAuO4", "space_group": "I4_1md", "property": "magnetic ground state among collinear orders", "method": {"name": "r²SCAN+U (U = 2.5 eV on Fe)", "program": "dft", "known_error": "On oxides and halides with a U in our tests, it told rightly whether a magnet has a net moment or is an antiferromagnet in 158 of 184, missed measured ordered moments by 0.3 μB on average, and gave an order to 10 of 11 that really have none. Its competing phases and elements may have used any of our builds. Put on one zero, their energies agreed within 0.13 meV per atom in nine of ten, but about one magnetic run in fifty ended in another state."}, "notes": ["The moments are spins alone, and a site's is that within a sphere whose radius is about 0.4 of its atom's shortest bond.", "A label such as O2 counts that element's sites, in the structure's order.", "The values with spin–orbit coupling rest on a further run, with no atom moved and the spins started along c. All the others leave it out.", "In our tests on oxides, the gap in r²SCAN with a U missed measured ones by 0.5 eV on average, and was about as often too wide as too narrow."], "caution": "Some of these results are doubtful; see the notes after them.", "structure": {"cell": {"a": 6.439, "c": 6.305}, "sites": [["Fe", "4a", 0, 0, 0], ["Au", "4a", 0, 0, 0.4829], ["O", "8b", 0, 0.1903, 0.7416], ["O", "8b", 0, 0.1949, 0.2386]], "relaxed_in": "r²SCAN+U (U = 2.5 eV on Fe)", "starting_structure": "a calculated one from the Alexandria database"}, "values": {"magnetic_order": "antiferromagnetic", "kind_of_order_is_decided_in_this_method": true, "net_moment_μB_per_formula_unit": 0.0, "site_moments_μB": {"Fe": [3.87, -3.87], "O2": [0.06, -0.06]}, "with_spin_orbit": {"sizes_of_spin_moments_μB": {"Fe": 3.87}}, "without_it_on_the_same_k_points": {"sizes_of_spin_moments_μB": {"Fe": 3.87}}, "list_of_orders": [{"order": "the ground state's order (spins opposed in all of the Fe–Fe pairs at 3.59 Å and none at 5.55 Å)", "energy_meV_per_magnetic_atom": -161}, {"order": "spins opposed in 3/4 of the Fe–Fe pairs at 3.59 Å and half at 5.55 Å", "energy_meV_per_magnetic_atom": -121}, {"order": "spins opposed in half of the Fe–Fe pairs at 3.59 Å and half at 5.55 Å", "energy_meV_per_magnetic_atom": -99}, {"order": "spins opposed in half of the Fe–Fe pairs at 3.59 Å and all at 5.55 Å", "energy_meV_per_magnetic_atom": -89}, {"order": "parallel spins", "energy_meV_per_magnetic_atom": 0}]}, "ground_state": {"method": "r²SCAN+U", "program": "dft", "energy_above_hull_meV_per_atom": 135}, "notes_on_the_results": {"notes": ["By their coarse meshes of k-points, the list's energies can be several meV off.", "The crystal's relaxation began in space group Fdd2 with 12 atoms in the primitive cell, and ended within 0.03 Å of the higher symmetry of space group I4_1md.", "Spins are opposed in all of the Fe–Fe pairs at 3.58 Å. The spins form alternating (110) layers, 2.3 Å apart.", "This is the lowest state found from 11 collinear starts. The list's distances and energies, per Fe, are from rougher runs with fewer k-points, on the structure relaxed from parallel spins. With the two compared states relaxed and with the full k-points, this state lies 166 meV per Fe below parallel spins. The list leaves out further states, from −61 up. In the list, the state at 0 is a metal."]}}